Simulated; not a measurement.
{"formula": "Na6WP4", "space_group": "P6_3mc", "property": "Seebeck coefficient against doping and temperature", "of": {"carriers": "holes"}, "method": {"name": "Boltzmann equation at a constant relaxation time, on r²SCAN's bands with spin–orbit coupling", "program": "The DFT code and BoltzTraP2 26.3.1", "known_error": "In our only tests with gaps over 1 eV in r²SCAN, on three oxides and TiCoSb, whose gaps reach 2.2 eV, it fell short of all 14 measured coefficients, typically by a third."}, "notes": ["BoltzTraP2 interpolated the bands from 76 k-points that symmetry leaves distinct, and misses further points near the edges by about 4 meV.", "Each mass is that of one parabolic band with as many holes and the same conductivity or Seebeck coefficient. Those are of the holes alone, and count the undoped crystal's own among them.", "The values without an axis are for grains of all orientations side by side.", "While one sign of carrier conducts, the coefficient depends on how the relaxation time changes with energy, and not on its length. The second set of values has scattering in proportion to the density of states, which in doped crystals missed measurements by more, nearly always falling short, and sometimes had the wrong sign.", "Doping only moves the Fermi level in the static crystal's bands, which is crude at 10²¹ per cm³. Phonon drag and polarons are left out, and whether the crystal can be so doped or so heated isn't calculated.", "The remaining notes are on the crystal's structure and ground state.", "The gap in r²SCAN is typically 20 to 30% too narrow, by our tests."], "caution": "Some of these results are doubtful; see the notes after them.", "values": {"net_doping_per_cm3": [1e+18, 1e+19, 1e+20, 1e+21], "seebeck_coefficient_microvolt_per_K": {"300 K": [705, 507, 309, 115], "600 K": [772, 574, 375, 181], "900 K": [769, 613, 415, 219]}, "seebeck_coefficient_with_scattering_by_density_of_states_microvolt_per_K": {"300 K": [659, 461, 266, 92], "600 K": [755, 556, 359, 174], "900 K": [732, 608, 411, 220]}, "seebeck_coefficient_by_axis_microvolt_per_K": {"a": {"300 K": [693, 494, 296, 100], "600 K": [750, 551, 353, 156], "900 K": [740, 585, 387, 190]}, "c": {"300 K": [720, 522, 324, 131], "600 K": [792, 594, 396, 202], "900 K": [790, 633, 435, 239]}}, "conductivity_over_relaxation_time_1e18_per_ohm_m_s": {"300 K": [0.012, 0.11, 1.1, 9.1], "600 K": [0.0077, 0.077, 0.76, 6.7], "900 K": [0.0065, 0.062, 0.62, 5.8]}, "conductivity_over_relaxation_time_by_axis_1e18_per_ohm_m_s": {"a": {"300 K": [0.0094, 0.094, 0.92, 6.9], "600 K": [0.0055, 0.055, 0.54, 4.5], "900 K": [0.0041, 0.04, 0.39, 3.5]}, "c": {"300 K": [0.016, 0.16, 1.5, 13], "600 K": [0.012, 0.12, 1.2, 11], "900 K": [0.011, 0.11, 1.1, 10]}}, "undoped_seebeck_coefficient_microvolt_per_K": {"900 K": -79}, "undoped_seebeck_coefficient_with_scattering_by_density_of_states_microvolt_per_K": {"900 K": -331}, "undoped_seebeck_coefficient_by_axis_microvolt_per_K": {"a": {"900 K": -114}, "c": {"900 K": -53}}, "undoped_conductivity_over_relaxation_time_1e18_per_ohm_m_s": {"900 K": 0.0019}, "undoped_conductivity_over_relaxation_time_by_axis_1e18_per_ohm_m_s": {"a": {"900 K": 0.0012}, "c": {"900 K": 0.0032}}, "undoped_carriers_of_each_sign_per_cm3": {"900 K": 1.3e+17}, "fermi_level_below_the_valence_band_top_eV": {"300 K": [-0.16, -0.1, -0.04, 0.04], "600 K": [-0.37, -0.25, -0.13, 0.0], "900 K": [-0.59, -0.41, -0.24, -0.04]}, "conductivity_mass_in_electron_masses": {"300 K": [2.4, 2.5, 2.5, 3.1], "600 K": [3.7, 3.7, 3.7, 4.2], "900 K": [4.5, 4.5, 4.6, 4.9]}, "seebeck_mass_in_electron_masses": {"300 K": [5.1, 5.1, 5.1, 4.3], "600 K": [4.3, 4.3, 4.3, 4.1], "900 K": [3.9, 3.9, 3.9, 3.8]}, "highest_power_factor_over_relaxation_time_1e10_W_per_m_K2_s": {"300 K": 15, "600 K": 22, "900 K": 28}, "doping_at_that_power_factor_per_cm3": {"300 K": 4e+20, "600 K": 1e+21, "900 K": 1e+21}, "seebeck_coefficient_at_that_power_factor_microvolt_per_K": {"300 K": 185, "600 K": 184, "900 K": 219}, "gap_of_these_bands_eV": 1.44}, "structure": {"cell": {"a": 9.117, "c": 7.142}, "sites": [["Na", "6c", 0.1477, 0.8523, 0], ["Na", "6c", 0.4676, 0.5324, 0.3228], ["W", "2b", "1/3", "2/3", 0.7107], ["P", "2b", "1/3", "2/3", 0.0329], ["P", "6c", 0.1946, 0.8054, 0.6083]], "relaxed_in": "r²SCAN", "starting_structure": "a calculated one from the Materials Project"}, "ground_state": {"method": "r²SCAN", "program": "dft", "energy_above_hull_meV_per_atom": 0, "magnetic_order": "none"}, "notes_on_the_results": {"notes": ["The undoped crystal's own electrons and holes change the coefficient by 10 μV/K or more up to 10¹⁸ per cm³ at 900 K, and the second set's often at heavier doping and lower temperature too. Those values hang on the gap, and on giving electrons and holes the same relaxation time. r²SCAN usually makes a gap too narrow. HSE06 gives these bands a gap of 1.80 eV.", "The bands have a gap of 1.44 eV, against a gap of 1.52 eV without spin–orbit coupling.", "Within 0.3 eV of their top, the valence bands have maxima at a point near k = (0.5, 0, 0.32) (6 valleys), at Γ (one valley, 0.02 eV lower), at L (3 valleys, in one spin–orbit branch, 0.07 eV lower), at A (one valley, shared by 3 bands of one spin, 0.14 eV lower) and further off at other points. Here k is in the reciprocal axes of the conventional cell. Valleys with a barrier of under 15 meV between them count as one. Where the coupling parts the spins, a valley that is named for a point may lie beside it.", "The undoped values hang on the gap, and the coefficient above all on the assumption that electrons and holes have the same relaxation time. At 300 and 600 K the gap is too wide for the sums to give them.", "The highest power factor is sought among the dopings of 10¹⁷ to 10²¹ per cm³ that give the coefficient the carriers' own sign, and leave the Fermi level within 0.5 eV of the gap. At 900 K it is still rising at one of those limits."]}, "run_times": {"this_property": ["r²SCAN+SOC single point with band energies, 3 runs (22 atoms, 36 k-points): from 31 s (bands at 16 k-points) to 87 s (bands at 36 k-points) on 16 vCPUs (AMD EPYC), summing to 2.9 min.", "BoltzTraP2, band interpolation and Boltzmann transport (22 atoms, 28 bands, 76 irreducible k-points): 4 s on 4 vCPUs (AMD EPYC).", "BoltzTraP2, band interpolation and search for valleys (22 atoms, 28 bands, 76 irreducible k-points): 2 s on 4 vCPUs (AMD EPYC).", "Together these used 47 vCPU-minutes."]}}